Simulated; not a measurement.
{"formula": "CePd2Al", "space_group": "Pnma", "property": "magnetic moments under pressure", "method": {"name": "r²SCAN, from cells of slightly less and more volume with the shape and atoms relaxed, at 0 K", "program": "dft", "known_error": "In our tests of r²SCAN on three strongly magnetic metals, the net moment's fall with pressure was within 12% of the measured one in two of them, but three times too small in YFe₂, and in 29 crystals whose d ln m/d ln V was 1 or more, another meta-GGA found no magnetic order in half, and typically differed by a factor of two in the rest."}, "notes": ["The remaining notes are on the crystal's structure and ground state.", "r²SCAN leaves the 4f electron of trivalent Ce at the Fermi level, which can make an insulator a metal. A partly filled 4f shell has several states in r²SCAN, and a calculation can end in one that is up to 0.1 eV per atom above the lowest.", "r²SCAN can give a metal moments that are too large, or that the real one lacks, and can choose the wrong order."], "caution": "Some of these results are doubtful; see the notes after them.", "structure": {"cell": {"a": 7.566, "b": 6.946, "c": 5.931}, "sites": [["Ce", "4c", 0.0352, 0.25, 0.1588], ["Pd", "8d", 0.1759, 0.0514, 0.5867], ["Al", "4c", 0.3806, 0.25, 0.8409]], "relaxed_in": "r²SCAN", "starting_structure": "a calculated one from the Materials Project"}, "values": {"log_moment_slope_with_log_volume": 0.84, "hydrostatic_bulk_modulus_GPa": 92.7}, "ground_state": {"method": "r²SCAN", "program": "dft", "energy_above_hull_meV_per_atom": 0, "magnetic_order": "antiferromagnetic", "kind_of_order_is_decided_in_this_method": false}, "notes_on_the_results": {"notes": ["With 2% less and more volume (steps of 0.02 in ln V), and the shape and atoms relaxed, in the same magnetic order, the pressure changes by +1.95 and −1.76 GPa, which is a bulk modulus of 92.7 GPa. Each 1% of volume changes a by 0.39%, b by 0.12% and c by 0.49%.", "The integral of the spin density's size, which is 0.27 μB per atom, changes by −1.70% when squeezed and by +1.65% when stretched, so d ln m/d ln V is 0.84.", "Its elastic constants didn't settle whether the structure is mechanically stable, and these results are for it with its symmetry kept.", "The remaining notes are on the crystal's structure and ground state.", "The magnetic order is undecided, since the lowest states are too close to rank with confidence."]}, "run_times": {"this_property": ["r²SCAN relaxation in a fixed cell, with its SCF unconverged, 9 runs (32 atoms, 150 k-points, spin-polarised): 8.8 to 12 min each on 16 vCPUs (AMD EPYC), summing to 92 min.", "r²SCAN relaxation in a fixed cell, 9 runs (32 atoms, 150 k-points, spin-polarised): from 45 min (3 steps) to 1.7 h (4 steps) on 32 vCPUs (AMD EPYC), summing to 9.3 h.", "Together these used 322 vCPU-hours."]}}